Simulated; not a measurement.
{"formula": "CaLaAu4", "space_group": "I-4m2", "property": "plasma frequency and Fermi velocity", "method": {"name": "r²SCAN", "program": "The DFT code and BoltzTraP2 26.3.1", "known_error": "In our tests on 28 metals, its plasma frequencies missed the measured ones by 13% in the median and were mostly too high, most of all in the magnets Fe and FeSn, at 1.7 and 2.6 times the measured."}, "notes": ["BoltzTraP2 interpolated the bands from 335 irreducible k-points. The sums over the Fermi surface are at 300 K, without spin–orbit coupling. The plasma frequency is Drude's, unscreened. All electrons are taken to have one mean free path λ, which isn't calculated. Correlations that make electrons heavier are left out."], "values": {"plasma_frequency_eV": 3.55, "rms_fermi_velocity_1e5_m_per_s": 5.19, "resistivity_times_mean_free_path_1e-16_ohm_m2": 23.3, "lowest_plasma_frequency_eV": 3.34, "highest_plasma_frequency_eV": 3.93, "resistivity_times_mean_free_path_along_best_axis_1e-16_ohm_m2": 19.9, "resistivity_times_mean_free_path_along_worst_axis_1e-16_ohm_m2": 25.5}, "structure": {"cell": {"a": 4.036, "c": 18.142}, "sites": [["Ca", "2a", 0, 0, 0], ["La", "2c", 0, 0.5, 0.25], ["Au", "4e", 0, 0, 0.4263], ["Au", "4f", 0, 0.5, 0.6731]], "relaxed_in": "r²SCAN", "starting_structure": "a calculated one from the Alexandria database"}, "ground_state": {"method": "r²SCAN", "program": "dft", "energy_above_hull_meV_per_atom": 58, "magnetic_order": "none"}, "notes_on_the_results": {"notes": ["The plasma frequency is 3.34 eV in the ab plane and 3.93 along c, with a root mean square of 3.55. On their own k-mesh, these sums have 0.44 states per eV and atom at the Fermi level.", "The resistivity times λ is 25.5 × 10⁻¹⁶ Ω m² in the ab plane and 19.9 along c, with a harmonic mean of 23.3.", "The remaining notes are on the crystal's structure and ground state.", "The crystal lies 58 meV per atom above another structure of this formula, one from OQMD in space group Imm2."]}, "run_times": {"this_property": ["r²SCAN single point with band energies, 2 runs (6 atoms, 400 k-points): 32 s (bands at 60 k-points) and 38 s (bands at 157 k-points) on 4 vCPUs (Intel Xeon).", "r²SCAN single point with band energies, 3 runs (6 atoms, 400 k-points): from 12 s (bands at 320 k-points) to 23 s (bands at 335 k-points) on 16 vCPUs, summing to 47 s.", "BoltzTraP2, band interpolation and Boltzmann transport, 3 runs (6 atoms, 4 bands): from 8 s (157 irreducible k-points) to 9 s (335 irreducible k-points) on 4 vCPUs (AMD EPYC), summing to 26 s.", "Together these used 19 vCPU-minutes."]}}